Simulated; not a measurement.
{"formula": "Nb3VSe6", "space_group": "P6_322", "property": "magnetocrystalline anisotropy and orbital moments", "method": {"name": "r²SCAN with spin–orbit coupling, in the projected form, by second variation, summed by tetrahedra, without the spins' canting", "program": "dft", "known_error": "On 20 ferromagnetic metals in our tests, given their measured structures and orders, it had the measured easy direction for 16 and the anisotropy constant within a factor of two for 10, but another order can reverse its sign. r²SCAN has no unique form for spins that can tilt. On 60 random magnets with small cells, in the DFT code but with smearing, older PAW data and coarser k-meshes, the spin–orbit part in its multicollinear form, which we trust less, differed from the projected form's by a median of 21%, and had the other sign for 6."}, "notes": ["The anisotropy is for 0 K, and includes the dipolar energy. We haven't tested the orbital moments against measurements.", "An element's sites are numbered as they come in the structure.", "The remaining notes are on the crystal's structure and ground state.", "Without a U, r²SCAN can turn an insulating sulfide or selenide with moments into a metal, as r²SCAN did GaV₄S₈ in our tests, though most such metals had no gap in HSE06 either.", "r²SCAN can give a metal moments that are too large, or that the real one lacks, and can choose the wrong order."], "caution": "Some of these results are doubtful; see the notes after them.", "structure": {"cell": {"a": 6.056, "c": 12.797}, "sites": [["Nb", "2a", 0, 0, 0], ["Nb", "4f", "1/3", "2/3", 0.5001], ["V", "2c", "1/3", "2/3", 0.25], ["Se", "12i", 0.002, 0.3327, 0.8706]], "relaxed_in": "r²SCAN", "starting_structure": "a calculated one from the Materials Project"}, "values": {"anisotropy_constant_MJ_per_m3": 0.03, "anisotropy_energy_meV_per_magnetic_atom": 0.037, "easy_axis": "c", "direction_is_clear_of_the_k_point_error": false, "spin_magnetisation_T": 0.12, "orbital_moments_μB": {"spins along c": {"Nb2": 0.007, "V": -0.018}, "spins along a": {"Nb2": -0.001, "V": -0.014}}}, "ground_state": {"method": "r²SCAN", "program": "dft", "energy_above_hull_meV_per_atom": 0, "magnetic_order": "ferromagnetic", "kind_of_order_is_decided_in_this_method": false}, "notes_on_the_results": {"notes": ["Spin–orbit coupling is added to the collinear state by second variation. In r²SCAN the spin moments within atomic spheres are Nb2 −0.06, V 1.97 μB.", "The easy axis comes out as c. Spins at right angles to it, along a, cost 0.0375 meV per magnetic atom more, so K = 0.0296 MJ/m³, to within about 0.0164 from the k-points and how they are summed. K is too near its error, so which direction is easier isn't settled.", "In meV per magnetic atom, the energy along a less that along c is made of +0.084 from spin–orbit coupling in second variation with smearing, −0.042 from removing the smearing and −0.004 from the dipolar fields between the atoms (without a sample's shape). Half the change in each element's spin–orbit energy is Nb +0.053, V −0.022, Se +0.045. That splits what two elements cause together equally between them, and would add up to the first part if second order were exact.", "Orbital moments are means over a site's atoms, projected on orthogonalised (Löwdin) atomic orbitals, in second variation, and positive where parallel to the atom's spin.", "The anisotropy field 2|K|/M would be 0.64 T and the hardness 1.65, but no field, magnetic hardness or energy product is given as a value, since K's sign isn't settled.", "The dipolar part is summed over the spin density of the run without spin–orbit coupling. It leaves out each atom's field on itself, taking an atom to be all the points that lie nearest to it. With touching spheres as the atoms, it would be −0.006 meV per magnetic atom, in place of −0.004.", "In its projected form, r²SCAN sees the spin density only along the direction that is being tested, so a tilt of the spins away from that direction has no exchange field. Symmetry lets the spins cant when they lie along some of these directions. The projected form leaves out the energy of that canting, which can exceed the whole anisotropy, and reverse its sign.", "The finest k-mesh has 864 points. The directions' energies are summed on it by tetrahedra, which have no smearing but converge more slowly with the k-mesh. The density, the spin and orbital moments and the elements' shares have a Gaussian smearing of 0.1 eV. The PAW data and the cutoff, of 495 eV, are the defaults of the DFT code.", "The remaining notes are on the crystal's structure and ground state.", "The magnetic order is undecided, since the lowest states are too close to rank with confidence."]}, "run_times": {"this_property": ["r²SCAN single point (20 atoms, 108 k-points, spin-polarised): 70 s on 8 vCPUs (Intel Xeon).", "NumPy and SciPy, dipolar sum over the spin density: 43 s on 8 vCPUs (Intel Xeon).", "r²SCAN single point with force-theorem magnetic anisotropy, continued from the converged state (20 atoms, 108 k-points, 864-point k-mesh for the non-self-consistent bands, spin-polarised): 8.1 min on 8 vCPUs (Intel Xeon).", "Together these used 80 vCPU-minutes."]}}